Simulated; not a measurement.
{"formula": "Sr3O(OH)4", "space_group": "P-3m1", "property": "orbital make-up of the electronic states", "method": {"name": "r²SCAN+rVV10, with Löwdin's projections of the states", "program": "our DFT code", "known_error": "In our tests on 61 crystals, our DFT code and VASP agreed within 0.05 eV on a centre and 1 point on a share nine times in ten, but another choice of orbitals often changes a share by 10 to 60% of itself, and typically moves a centre by 0.1 eV, or by 0.3 for an early metal's d and 0.7 for a metal's p."}, "notes": ["Our DFT code projects the states on free atoms' orbitals, made orthogonal by Löwdin's method, and our own script averages over energy, so counts and shares are approximate.", "A shell's centre is the mean energy of the middle 80% of its filled states, over all its element's atoms, and its marks are the means around their 10% and 90% points. Its count includes its share of the bonds, so a formally empty shell has one too.", "What a shell has below the lowest energy that is counted, as in the 2s bands of N, O and F, is left out, so its count can be short.", "Energies are from the valence-band top, and states are counted down to −12 eV. A shell may have gaps between its marks, so its centre is a mean and needn't be a level. Weight in a distant band can pull a mark far out, and the centre too.", "The shares of the highest filled and the lowest empty state are means over any states that are degenerate with them. Those within 0.3 eV can differ, since a flatter band nearby can outweigh that state.", "The empty d shell of Sr is projected on for the shares, and not for the counts.", "The d shell of Sr is wide enough to take in part of the neighbours' states, so its weight in the filled states can be too high.", "The remaining notes are on the crystal's structure and ground state.", "The gap in r²SCAN+rVV10 is typically 20 to 30% too narrow, by our tests."], "caution": "Some of these results are doubtful; see the notes after them.", "values": {"filled_shells": {"O 2p": {"electrons_per_atom": 5.2, "centre_eV": -1.78, "lower_mark_eV": -5.1, "upper_mark_eV": -0.2}, "H 1s": {"electrons_per_atom": 0.3, "centre_eV": -5.1, "lower_mark_eV": -5.5, "upper_mark_eV": -4.7}}, "shares_within_0.3_eV_of_the_valence_band_top_percent": {"O 2p": 88, "Sr 4d": 9, "the rest": 3}, "shares_within_0.3_eV_of_the_conduction_band_bottom_percent": {"H 1s": 12, "O 2p": 7, "Sr 4d": 5, "the rest": 75}, "shares_of_the_highest_filled_state_percent": {"O 2p": 93, "Sr 4d": 5, "the rest": 2}, "shares_of_the_lowest_empty_state_percent": {"H 1s": 12, "Sr 4d": 5, "O 2p": 4, "the rest": 79}}, "structure": {"cell": {"a": 3.771, "c": 13.155}, "sites": [["Sr", "1a", 0, 0, 0], ["Sr", "2d", "1/3", "2/3", 0.3889], ["O", "1b", 0, 0, 0.5], ["O", "2d", "1/3", "2/3", 0.0927], ["O", "2d", "1/3", "2/3", 0.7048], ["H", "2d", "1/3", "2/3", 0.1657], ["H", "2d", "1/3", "2/3", 0.7781]], "relaxed_in": "r²SCAN+rVV10", "starting_structure": "a calculated one, made by putting other elements into a structure from the Materials Project or the Crystallography Open Database and relaxing it with the learned potential PET-OMat"}, "ground_state": {"method": "r²SCAN+rVV10", "program": "our DFT code", "energy_above_hull_meV_per_atom": 40, "magnetic_order": "none"}, "notes_on_the_results": {"notes": ["The rest of the states lies in shells that aren't named, such as most elements' outer s, or in no orbital, as between the atoms. At the conduction-band bottom it is so large that the named shells are a poor description. Most metals' empty p shells aren't projected on, so their neighbours' counts and shares take in part of that weight."]}, "run_times": {"this_property": ["Our DFT code, r²SCAN+rVV10 single point with density of states, 2 runs (12 atoms, 192 k-points, 1,445-point k-mesh for the density of states): 11 to 12 s each on 16 vCPUs (Intel Xeon).", "Of these, the runs added for the analysis of the shells (methods run: r²SCAN+rVV10) used 2.9 vCPU-minutes.", "Of these, the runs added for the analysis of the band edges (methods run: r²SCAN+rVV10) used 3.2 vCPU-minutes.", "A calculation may also rest on runs that weren't added for it."]}}